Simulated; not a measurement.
{"material": "Fm-3m HoS(100) on Pnma Ni₂Si(001)", "family": "joints between two conductors", "design": {"substrate": "Ni2Si", "film": "HoS", "fit": 1}, "method": "One abrupt interface between two stoichiometric slabs in vacuum, at 0 K, with the film strained to the substrate. Indices are on the axes of each space group's standard setting. Each crystal was relaxed beforehand in r²SCAN+rVV10 in VASP. The learned potential PET-MAD ranked its faces and endings, and with D3 chose the arrangement, and but for magnetic metals and some other magnets set the film's thinning and inner displacements and each slab's far face, which DFT holds as they are. r²SCAN+rVV10 in our DFT code (PAW, 480 eV, dipole correction) relaxed up to 6 Å on each side of the interface, and the same atoms of each slab alone, for up to three pairs of endings. The values are those of the pair with the highest work of separation less the cost of its two cuts, which is the potential's less what the bare slabs gain in DFT.", "check_against_measurements": {"summary": "The works were compared with published values for 30 pairs. The 6 pairs of solid elements, whose values rest on estimated surface energies, were 0.27 J/m² off (root mean square), but the 24 of a metal on a carbide, nitride or boride, mostly measured as liquid drops and then raised by 28% (the median by which the solid metals' calculated surface energies exceed their liquids' measured surface tensions), were 1.3 J/m² too high on average, and their differences hardly beat predicting none (1.15 against 1.26 J/m²). The work functions of 41 faces, nearly all of elements, were 0.31 eV off, and 0.11 eV too low on average. Works between other compounds, and the distance, are unchecked. About a fifth of the library was added after this comparison: most of its magnets, ordered alloys and semimetals, every crystal of over 24 atoms, and those with Pr, Nd or a noble gas.", "properties": {"work of separation": {"bar": "missed, with an error in a change of 1.18 J/m², against a bar of 0.45 and 1.44 for predicting no change", "least_change_taken_as_resolved": "1.45 J/m²"}, "contact potential": {"bar": "missed, with an error in a change of 0.41 eV, against a bar of 0.30 and 0.82 for predicting no change", "least_change_taken_as_resolved": "0.45 eV"}}}, "warnings": ["The 4f electrons of Ho are held in the core, as for a trivalent atom, by pslibrary's PAW files with an added f projector that was set by agreement with VASP.", "Nothing tests how far the two crystals would react in time, or whether this interface could be grown. Other faces, endings or oxygen contents can give very different values."], "caution": "Some of these results are doubtful; see the notes after them.", "substrate": {"formula": "Ni2Si", "space_group": "Pnma", "lattice_lengths_A": [4.913, 3.698, 6.996], "face": "(001)", "cells_in_the_ending": 1, "outer_planes_before_relaxing": "Ni, Si at 0.4 Å, Ni at 1.0 Å, Ni at 1.6 Å", "on_the_relaxed_bare_face": "each element's outermost atom lies at a depth of 0.0 Å for Ni and 0.2 Å for Si", "bare_work_function_eV": 4.56}, "film": {"formula": "HoS", "space_group": "Fm-3m", "lattice_lengths_A": [5.457, 5.457, 5.457], "face": "(100)", "cells_in_the_ending": 1, "outer_planes_before_relaxing": "HoS, HoS at 2.7 Å", "on_the_relaxed_bare_face": "each element's outermost atom lies at a depth of 0.0 Å for S and 0.5 Å for Ho", "note": "The lattice lengths are the unstrained crystal's, and the bare levels the strained film's.", "bare_work_function_eV": 2.68}, "fit": "4 cells of HoS(100) on 3 of Ni₂Si(001), with [011] along [010], in 54.5 Å² and 112 atoms; the film is strained by −4.2% and −4.5% in the plane and +0.5% along its normal", "values": {"work_of_separation_J_per_m2": 2.46, "shortest_distance_across_A": 2.43, "contact_potential_eV": -1.88}, "standard_errors": {"work_of_separation_J_per_m2": 0.03, "contact_potential_eV": 0.09, "shortest_distance_across_A": 0.05}, "definitions": {"work_of_separation_J_per_m2": "The energy to part the interface into two relaxed slabs, with the film still strained.", "shortest_distance_across_A": "The shortest distance between an atom of the substrate and one of the film.", "contact_potential_eV": "The film's work function less the substrate's, on the bare faces that join.", "standard_errors": "Rough allowances for tied endings, a field in a slab, charge in r²SCAN's bands or a semimetal's gap on the k-mesh. They aren't statistical, and leave out the method's own error."}, "search": ["the learned potential PET-MAD, with D3's dispersion, relaxed 30 placings of 3 pairs of endings, and has a work of separation of 2.75 J/m² for this one", "Ni₂Si ends, before relaxing and in one cell of its face, in Ni, Si at 0.4 Å, Ni at 1.0 Å, Ni at 1.6 Å", "HoS ends, before relaxing and in one cell of its face, in HoS, HoS at 2.7 Å", "the potential has no spin, and was given Y in place of Ho"], "other_endings": ["in the same DFT with Ni₂Si ending in Ni, Si at 0.6 Å, Ni at 1.0 Å, Ni at 1.9 Å, which ranks 0.06 J/m² behind: contact potential −2.05 eV and work of separation 2.41 J/m², with a bare work function of 4.74 eV for Ni₂Si and S–Ni nearest across (its joined cell's furthest atom, of Ho, moved 0.84 Å)", "in the same DFT with Ni₂Si ending in Si, Ni at 0.4 Å, Ni at 1.2 Å, Si at 1.6 Å, which ranks 0.26 J/m² behind: contact potential −2.33 eV and work of separation 2.24 J/m², with a bare work function of 5.01 eV for Ni₂Si and Ho–Si nearest across (its joined cell's furthest atom, of Ho, moved 1.19 Å)", "another pair of endings ties with the first, in this ranking or in the potential's alone, so its values could have come first"], "bonding": "shortest distance across 2.43 Å (S–Ni, the film's atom first); contacts within 1.17 times their covalent radii and 0.7 Å of both atoms' shortest: S–Ni 3.7 per nm² at 2.43–2.45 Å, Ho–Ni 22.0 per nm² at 2.65–3.44 Å, Ho–Si 11.0 per nm² at 2.82–3.33 Å", "structure": {"cell_A": [[3.698, 0.0, 0.0], [0.0, 14.739, 0.0], [0.0, 0.0, 40.32]], "symbols": "Ni Si Ni Ni Si Ni Ni Si Ni Ni Si Ni Ni Si Ni Ni Si Ni Ni Si Ni Ni Si Ni Ni Si Ni Ni Si Ni Ni Si Ni Ni Si Ni Ni Si Ni Ni Si Ni Ni Si Ni Ni Si Ni Ni Si Ni Ni Si Ni Ni Si Ni Ni Si Ni Ni Si Ni Ni Si Ni Ni Si Ni Ni Si Ni Ho S Ho S Ho S Ho S Ho S Ho S Ho S Ho S Ho S Ho S Ho S Ho S Ho S Ho S Ho S Ho S Ho S Ho S Ho S Ho S", "substrate_atoms": 72, "positions_from_the_learned_potential_A": [[0.92, 1.61, 6.71], [0.92, 3.96, 6.92], [2.77, 0.25, 7.65], [2.77, 2.74, 8.01], [0.93, 1.53, 8.88], [0.92, 4.1, 9.22], [2.78, 0.86, 10.05], [2.78, 3.45, 10.38], [0.92, 2.25, 11.11], [0.92, 4.7, 11.67], [2.77, 1.03, 12.31], [2.77, 3.3, 12.69], [0.92, 1.62, 13.53], [0.92, 3.89, 13.91], [2.77, 0.21, 14.54], [2.77, 2.68, 15.16], [0.92, 1.46, 15.82], [0.92, 4.03, 16.26], [2.77, 0.81, 16.93], [2.78, 3.42, 17.53], [0.93, 2.15, 18.2], [0.92, 4.63, 18.76], [2.77, 0.89, 19.12], [2.78, 3.14, 19.82], [0.92, 6.52, 6.71], [0.92, 8.87, 6.92], [2.77, 5.16, 7.65], [2.77, 7.66, 8.01], [0.93, 6.45, 8.88], [0.92, 9.01, 9.22], [2.78, 5.77, 10.05], [2.78, 8.36, 10.38], [0.92, 7.17, 11.11], [0.92, 9.62, 11.67], [2.77, 5.94, 12.31], [2.77, 8.21, 12.69], [0.92, 6.53, 13.53], [0.92, 8.8, 13.91], [2.77, 5.11, 14.57], [2.77, 7.54, 15.07], [0.93, 6.33, 15.82], [0.92, 8.99, 16.16], [2.77, 5.71, 17.03], [2.77, 8.27, 17.22], [0.92, 7.08, 18.13], [0.92, 9.59, 18.66], [2.77, 5.89, 19.33], [2.77, 8.17, 19.39], [0.92, 11.43, 6.71], [0.92, 13.79, 6.92], [2.77, 10.08, 7.65], [2.77, 12.57, 8.01], [0.93, 11.36, 8.88], [0.92, 13.92, 9.22], [2.78, 10.68, 10.05], [2.78, 13.28, 10.38], [0.92, 12.08, 11.11], [0.92, 14.53, 11.67], [2.77, 10.85, 12.31], [2.77, 13.12, 12.69], [0.92, 11.44, 13.53], [0.92, 13.71, 13.91], [2.77, 10.03, 14.58], [2.77, 12.48, 15.13], [0.92, 11.31, 15.85], [0.92, 13.85, 16.16], [2.77, 10.64, 17.01], [2.77, 13.24, 17.45], [0.92, 12.02, 18.19], [0.92, 14.44, 18.53], [2.77, 10.82, 19.26], [2.78, 13.19, 19.76], [0.93, 0.74, 33.18], [2.77, 13.64, 33.61], [2.78, 13.64, 30.66], [0.93, 0.74, 30.52], [0.93, 0.74, 27.81], [2.78, 13.64, 27.81], [2.77, 13.64, 25.01], [0.92, 0.74, 24.95], [0.92, 0.76, 21.27], [2.77, 13.63, 22.16], [0.93, 11.79, 33.18], [2.77, 9.95, 33.61], [2.78, 9.95, 30.66], [0.93, 11.79, 30.52], [0.93, 11.8, 27.81], [2.78, 9.95, 27.81], [2.77, 9.96, 25.08], [0.92, 11.8, 24.97], [0.93, 11.73, 21.4], [2.77, 9.91, 22.37], [0.93, 8.11, 33.18], [2.77, 6.27, 33.61], [2.78, 6.27, 30.66], [0.93, 8.11, 30.52], [0.93, 8.11, 27.81], [2.78, 6.27, 27.81], [2.77, 6.27, 25.12], [0.92, 8.11, 25.01], [0.92, 8.11, 21.32], [2.78, 6.33, 22.42], [0.93, 4.43, 33.18], [2.77, 2.58, 33.61], [2.78, 2.58, 30.66], [0.93, 4.43, 30.52], [0.93, 4.43, 27.81], [2.78, 2.58, 27.81], [2.77, 2.58, 25.05], [0.92, 4.42, 24.94], [0.93, 4.48, 21.63], [2.77, 2.6, 22.2]], "relaxed_positions_A": [[0.92, 1.61, 6.71], [0.92, 3.96, 6.92], [2.77, 0.25, 7.65], [2.77, 2.74, 8.01], [0.93, 1.53, 8.88], [0.92, 4.1, 9.22], [2.78, 0.86, 10.05], [2.78, 3.45, 10.38], [0.92, 2.25, 11.11], [0.92, 4.7, 11.67], [2.77, 1.03, 12.31], [2.77, 3.3, 12.69], [0.92, 1.62, 13.53], [0.92, 3.89, 13.91], [2.77, 0.21, 14.54], [2.77, 2.69, 15.18], [0.92, 1.46, 15.83], [0.92, 4.02, 16.28], [2.77, 0.84, 16.95], [2.77, 3.45, 17.57], [0.92, 2.17, 18.19], [0.93, 4.68, 18.81], [2.77, 0.92, 19.18], [2.77, 3.19, 19.84], [0.92, 6.52, 6.71], [0.92, 8.87, 6.92], [2.77, 5.16, 7.65], [2.77, 7.66, 8.01], [0.93, 6.45, 8.88], [0.92, 9.01, 9.22], [2.78, 5.77, 10.05], [2.78, 8.36, 10.38], [0.92, 7.17, 11.11], [0.92, 9.62, 11.67], [2.77, 5.94, 12.31], [2.77, 8.21, 12.69], [0.92, 6.53, 13.53], [0.92, 8.8, 13.91], [2.77, 5.11, 14.56], [2.77, 7.54, 15.13], [0.92, 6.3, 15.82], [0.92, 9.0, 16.16], [2.77, 5.7, 17.03], [2.77, 8.37, 17.29], [0.92, 7.11, 18.05], [0.92, 9.63, 18.64], [2.77, 5.95, 19.34], [2.77, 8.19, 19.45], [0.92, 11.43, 6.71], [0.92, 13.79, 6.92], [2.77, 10.08, 7.65], [2.77, 12.57, 8.01], [0.93, 11.36, 8.88], [0.92, 13.92, 9.22], [2.78, 10.68, 10.05], [2.78, 13.28, 10.38], [0.92, 12.08, 11.11], [0.92, 14.53, 11.67], [2.77, 10.85, 12.31], [2.77, 13.12, 12.69], [0.92, 11.44, 13.53], [0.92, 13.71, 13.91], [2.77, 10.03, 14.55], [2.77, 12.5, 15.15], [0.92, 11.29, 15.84], [0.92, 13.89, 16.17], [2.77, 10.68, 16.98], [2.77, 13.29, 17.47], [0.92, 12.05, 18.14], [0.92, 14.47, 18.55], [2.77, 10.85, 19.25], [2.77, 13.19, 19.77], [0.92, 0.72, 33.13], [2.77, 13.62, 33.56], [2.77, 13.61, 30.61], [0.92, 0.72, 30.48], [0.92, 0.72, 27.77], [2.77, 13.62, 27.77], [2.77, 13.62, 24.98], [0.92, 0.72, 24.92], [0.92, 0.71, 21.31], [2.77, 13.57, 22.17], [0.92, 11.77, 33.13], [2.77, 9.93, 33.56], [2.77, 9.93, 30.61], [0.92, 11.77, 30.48], [0.92, 11.77, 27.77], [2.77, 9.93, 27.77], [2.77, 9.93, 25.04], [0.92, 11.78, 24.95], [0.92, 11.68, 21.38], [2.77, 9.88, 22.36], [0.92, 8.09, 33.13], [2.77, 6.25, 33.56], [2.77, 6.24, 30.61], [0.92, 8.09, 30.48], [0.92, 8.09, 27.77], [2.77, 6.25, 27.77], [2.77, 6.24, 25.08], [0.92, 8.09, 25.0], [0.92, 8.06, 21.35], [2.77, 6.28, 22.42], [0.92, 4.4, 33.13], [2.77, 2.56, 33.56], [2.77, 2.56, 30.61], [0.92, 4.4, 30.48], [0.92, 4.4, 27.77], [2.77, 2.56, 27.77], [2.77, 2.56, 25.02], [0.92, 4.4, 24.92], [0.92, 4.43, 21.66], [2.77, 2.56, 22.21]], "largest_force_eV_per_A": 0.019}, "notes_on_the_results": {"known_limit": "Where our DFT code holds a lanthanide's 4f shell in the core, it uses pslibrary's PAW files with an added f projector. That projector was set by agreement with VASP, so a repeat in VASP isn't wholly independent. "}, "run_times": ["structure search with the learned potential PET-MAD and D3 (112 atoms): 129 s on 16 vCPUs (AMD EPYC).", "r²SCAN+rVV10 relaxation of a slab in our DFT code, 7 runs (40 to 112 atoms): 76 to 760 s each on 16 vCPUs (AMD EPYC, Intel Xeon).", "r²SCAN+rVV10 single point of a slab in our DFT code, 7 runs (40 to 112 atoms): 35 to 730 s each on 16 vCPUs (AMD EPYC, Intel Xeon)."]}